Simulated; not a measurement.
{"formula": "InGaP2", "space_group": "R3m", "property": "orbital make-up of the electronic states", "method": {"name": "r²SCAN, with Löwdin's projections of the states", "program": "our DFT code", "known_error": "In our tests on 61 crystals, our DFT code and VASP agreed within 0.05 eV on a centre and 1 point on a share nine times in ten, but another choice of orbitals often changes a share by 10 to 60% of itself, and typically moves a centre by 0.1 eV, or by 0.3 for an early metal's d and 0.7 for a metal's p."}, "notes": ["Our DFT code projects the states on free atoms' orbitals, made orthogonal by Löwdin's method, and our own script averages over energy, so counts and shares are approximate.", "A shell's centre is the mean energy of the middle 80% of its filled states, over all its element's atoms, and its marks are the means around their 10% and 90% points. Its count includes its share of the bonds, so a formally empty shell has one too.", "Energies are from the valence-band top, and states are counted down to −17 eV. A shell may have gaps between its marks, so its centre is a mean and needn't be a level. Weight in a distant band can pull a mark far out, and the centre too.", "The shares of the highest filled and the lowest empty state are means over any states that are degenerate with them. Those within 0.3 eV can differ, since a flatter band nearby can outweigh that state.", "The rest of the states lies in shells that aren't named, such as most elements' outer s, or in no orbital, as between the atoms.", "These states are calculated without spin–orbit coupling, which would split In 5p."], "caution": "The crystal's structure or ground state is in some doubt; see the notes after the results.", "values": {"filled_shells": {"In 5s": {"electrons_per_atom": 1.0, "centre_eV": -6.21, "lower_mark_eV": -11.1, "upper_mark_eV": -3.1}, "In 5p": {"electrons_per_atom": 1.7, "centre_eV": null, "lower_mark_eV": null, "upper_mark_eV": -1.2}, "Ga 4s": {"electrons_per_atom": 1.0, "centre_eV": -7.14, "lower_mark_eV": -11.5, "upper_mark_eV": -3.9}, "Ga 4p": {"electrons_per_atom": 1.8, "centre_eV": null, "lower_mark_eV": null, "upper_mark_eV": -1.6}, "P 3p": {"electrons_per_atom": 3.8, "centre_eV": -2.88, "lower_mark_eV": -6.1, "upper_mark_eV": -1.0}}, "shares_within_0.3_eV_of_the_valence_band_top_percent": {"P 3p": 86, "In 5p": 9, "Ga 4p": 2, "the rest": 3}, "shares_within_0.3_eV_of_the_conduction_band_bottom_percent": {"Ga 4s": 41, "P 3p": 11, "Ga 4p": 8, "In 5s": 3, "In 5p": 3, "the rest": 34}, "shares_of_the_highest_filled_state_percent": {"P 3p": 90, "In 5p": 6, "Ga 4p": 1, "the rest": 3}, "shares_of_the_lowest_empty_state_percent": {"Ga 4s": 44, "Ga 4p": 7, "In 5s": 5, "P 3p": 3, "In 5p": 2, "the rest": 39}}, "structure": {"cell": {"a": 4.014, "c": 19.761}, "sites": [["In", "3a", 0, 0, 0], ["Ga", "3a", 0, 0, 0.4997], ["P", "3a", 0, 0, 0.1293], ["P", "3a", 0, 0, 0.6187]], "relaxed_in": "r²SCAN", "starting_structure": "a calculated one from the Materials Project"}, "ground_state": {"method": "r²SCAN", "program": "our DFT code", "energy_above_hull_meV_per_atom": 42, "magnetic_order": "none"}, "notes_on_the_results": {"notes": ["Part of In 5p lies far down, among the s bands, which pull its lower mark down to −10.8 eV, and can pull its centre too, which comes out at −4.41 eV, so neither is given as a value.", "Part of Ga 4p lies far down, among the s bands, which pull its lower mark down to −10.8 eV, and can pull its centre too, which comes out at −4.69 eV, so neither is given as a value.", "The remaining notes are on the crystal's structure and ground state.", "Another structure of this formula, one from Alexandria in space group I-42d, lies 30 meV per atom below the crystal.", "At its size, the gap in r²SCAN is typically 20 to 40% too narrow, by our tests, and can be under half the real one."]}, "run_times": {"this_property": ["Our DFT code, r²SCAN single point with density of states (4 atoms, 8×8×8 k-mesh, 16×16×16 k-mesh for the density of states): 32 s on 4 vCPUs (AMD EPYC)."]}}